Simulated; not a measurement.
{"formula": "SnSe5", "space_group": "C2/m", "property": "large polarons", "method": {"name": "r²SCAN+rVV10, by Fröhlich's model and Feynman's solution of it, from the band masses, the Born charges and the vibrations at Γ, with the response to a field in r²SCAN", "program": "dft", "known_error": "In our tests on six simple semiconductors and halides, the electrons' coupling lay within 20% of the value that follows from measurements in five (listed by Devreese, arXiv:cond-mat/0004497) and was half of it in CuCl (whose measured phonon we took from memory), and holes, edges of d or f bands and compounds of Pb, Bi or Po weren't tested."}, "notes": ["Spin–orbit coupling is left out. Where an edge is made of the levels of Sn or Se, other than s levels, it can change that carrier's mass severalfold, and the other values change with the mass.", "Masses are in electron masses, at the polar phonons' energy from each band edge, and α is the Fröhlich coupling. The model leaves out short-range forces, which can trap a carrier whatever its α.", "Here k is in the reciprocal vectors of the cell that is given."], "caution": "Some of these results are doubtful; see the notes after them.", "values": {"electron_frohlich_coupling": null, "electron_polaron_binding_meV": null, "electron_polaron_mass_m_e": null, "hole_frohlich_coupling": null, "hole_polaron_binding_meV": null, "hole_polaron_mass_m_e": null, "mean_longitudinal_polar_phonon_meV": null}, "structure": {"cell": {"a": 12.601, "b": 3.793, "c": 6.462, "beta": 100.25}, "sites": [["Sn", "2a", 0, 0, 0], ["Se", "2d", 0, 0.5, 0.5], ["Se", "4i", 0.127, 0, 0.3845], ["Se", "4i", 0.372, 0, 0.1244]], "relaxed_in": "r²SCAN+rVV10", "starting_structure": "a calculated one from the Open Quantum Materials Database"}, "ground_state": {"method": "r²SCAN+rVV10", "program": "dft", "energy_above_hull_meV_per_atom": 102, "magnetic_order": "none"}, "notes_on_the_results": {"notes": ["A polar vibration is so soft that the coupling depends on small errors in the forces. The lowest polar one lies at 20 cm⁻¹, and its kinetic energy is 98% Se. Adding (2.5 meV)² to the square of each vibration's energy changes the coupling by more than our limit of 8%.", "ε∞ is 14.94 and ε₀ is too large to be sure of, and 1/ε∞ − 1/ε₀, as a mean over directions, is 0.0619. The longitudinal polar modes that screen most lie between 7 and 26 meV. One mean stands for them only roughly. Of all this, only ε∞ counts as a value.", "Electrons, at a point near k = (0, 0.51, 0.5): the conductivity mass is 0.29, and α uses ⟨√m⟩² = 0.30. Summed over the polar modes, α is 1.05, and with a mean phonon of 16 meV the length √(ħ/2mω) is 28.3 Å. The polaron is bound by 16.7 meV, and its mass is 0.35. None of these numbers for the electrons counts as a value, since they rest on that soft vibration.", "Holes, at a point near k = (0, 0.17, 0.5): the conductivity mass is 0.49, and α uses ⟨√m⟩² = 0.53. Summed over the polar modes, α is 1.40, and with a mean phonon of 15 meV the length √(ħ/2mω) is 21.7 Å. The polaron is bound by 22.0 meV, and its mass is 0.64. By direction and band, the masses run from about 0.33 to 1.1 or more, so one mass stands for them only roughly. None of these numbers for the holes counts as a value, since they rest on that soft vibration, and since in r²SCAN+rVV10 another valley at a point near k = (0, 0.26, 0), or a flat stretch of the band, lies within 0.05 eV of their edge, and the model leaves that out.", "The lowest vibration at Γ, at 20 cm⁻¹, is too near zero to tell whether the crystal would distort.", "With so narrow a calculated gap, ε∞ and a light band's mass can be far off, and the polarons' values with them.", "The remaining notes are on the crystal's structure and ground state.", "The crystal's relaxation began in space group P-1 with 6 atoms in the primitive cell, and ended within 0.03 Å of the higher symmetry of space group C2/m.", "In r²SCAN+rVV10, a gap as narrow as this crystal's is often half the real one, or less."]}, "run_times": {"this_property": ["r²SCAN+rVV10 finite-difference Γ-point phonons with their ground state, 2 runs (6 atoms): 81 s (168 k-points) and 4.2 min (616 k-points) on 16 vCPUs (AMD EPYC).", "r²SCAN DFPT permittivity and Born charges with their ground state (6 atoms, 168 k-points, 1,008-point k-mesh for the density and further k-points of its own for the field's response): 3.5 min on 16 vCPUs (AMD EPYC).", "r²SCAN+rVV10 single point with band energies, 2 runs (6 atoms, 168 k-points, bands at 393 k-points): 14 to 15 s each on 16 vCPUs (AMD EPYC).", "r²SCAN+rVV10 single point with band energies, 5 runs (6 atoms, 168 k-points): from 12 s (bands at 1 k-point) to 18 s (bands at 15 k-points) on 4 vCPUs (AMD EPYC), summing to 79 s.", "Together these used 2.6 vCPU-hours."]}}